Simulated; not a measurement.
{"formula": "C13H8AgF3N2O3S2", "space_group": "P-1", "property": "point defect", "of": {"defect": "Ag vacancy"}, "method": {"name": "r²SCAN+rVV10 supercell at one k-point, searched from several starting structures in PBEsol, corrected for its size, and set against HSE06's band edges", "program": "VASP 6.6.1, with our DFT code for the band edges and the permittivity, and pydefect 0.10.1 for the correction"}, "notes": ["Charges from +3 to −1 were calculated, in a supercell of 128 atoms whose images lie 11.4 Å apart. There, at one mean-value k-point, away from Γ, VASP relaxed eleven defect structures with PBEsol, and then, with r²SCAN+rVV10, the best at each charge that the defect held. A relaxation stops, often at its first step in the second functional, once it is predicted to gain under 4 meV more in the first or 8 meV in the second, and that gain is counted. One that runs out of steps may have up to 50 meV left. The size correction (after Kumagai and Oba) uses a static permittivity of 3.4 to 4.6 by axis.", "The remaining notes are on the crystal's structure and ground state.", "r²SCAN+rVV10 puts Cu's and Ag's filled d levels too high, so such a compound's gap is typically 0.6 to 1.1 eV too narrow, and can close."], "caution": "Some of these results are doubtful; see the notes after them.", "structure": {"cell": {"a": 7.96, "b": 9.724, "c": 10.218, "alpha": 110.65, "beta": 100.42, "gamma": 97.08}, "sites": [["Ag", "2i", 0.2142, 0.3489, 0.3733], ["C", "2i", 0.0125, 0.9818, 0.1951], ["C", "2i", 0.0036, 0.7646, 0.3216], ["C", "2i", 0.1, 0.1565, 0.8742], ["C", "2i", 0.1054, 0.2633, 0.811], ["C", "2i", 0.1227, 0.0123, 0.3291], ["C", "2i", 0.1188, 0.9028, 0.3901], ["C", "2i", 0.2488, 0.5283, 0.1767], ["C", "2i", 0.3257, 0.6336, 0.1313], ["C", "2i", 0.3305, 0.1374, 0.5305], ["C", "2i", 0.3881, 0.7998, 0.833], ["C", "2i", 0.4377, 0.6383, 0.4013], ["C", "2i", 0.4667, 0.7437, 0.2255], ["C", "2i", 0.474, 0.2534, 0.6361], ["O", "2i", 0.1065, 0.6209, 0.8111], ["O", "2i", 0.113, 0.7081, 0.6149], ["O", "2i", 0.2898, 0.5266, 0.6436], ["N", "2i", 0.2407, 0.1446, 0.4125], ["N", "2i", 0.3042, 0.5306, 0.3096], ["H", "2i", 0.0147, 0.0667, 0.149], ["H", "2i", -0.0004, 0.682, 0.37], ["H", "2i", 0.1371, 0.4414, 0.1077], ["H", "2i", 0.187, 0.1818, 0.9781], ["H", "2i", 0.1964, 0.3701, 0.8654], ["H", "2i", 0.2735, 0.6295, 0.0243], ["H", "2i", 0.4743, 0.639, 0.5091], ["H", "2i", 0.4694, 0.1739, 0.8081], ["S", "2i", 0.2033, 0.6463, 0.7115], ["S", "2i", 0.2726, 0.9706, 0.5525], ["F", "2i", 0.3308, 0.9179, 0.9122], ["F", "2i", 0.4863, 0.7522, 0.9232], ["F", "2i", 0.4915, 0.8459, 0.7605]], "relaxed_in": "r²SCAN+rVV10", "starting_structure": "a measured one from the Crystallography Open Database"}, "values": {"stable_charges": null, "transition_levels": null, "formation_energy_with_fermi_level_at_valence_band_top_eV": null, "formation_energy_with_fermi_level_in_mid_gap_eV": null}, "ground_state": {"method": "r²SCAN+rVV10", "program": "our DFT code", "energy_above_hull_meV_per_atom": 294, "magnetic_order": "none"}, "notes_on_the_results": {"notes": ["The band edges are HSE06's, by our DFT code, 3.4 eV apart. Aligned by the mean electrostatic potential, HSE06's valence-band top lies 0.54 eV below r²SCAN+rVV10's, and its conduction-band bottom 0.39 eV above r²SCAN+rVV10's, whose gap is 2.48 eV with the supercell's settings. Unless it is said below, a deep level stays put while those edges move, so its depth changes by that edge's shift.", "The defect's levels aren't settled, since at a charge of +3 and +1 a run didn't finish or didn't settle.", "The study goes on without counting those runs of the defect, so none of the numbers below is settled. That leaves no calculated state at a charge of +3 and +1, though one there may be stable. It may lie far lower, so any formation energy below may be far too high, and any charge beyond those that were calculated is a guess. As the Fermi level rises through the gap, the defect's charge goes from 0 to −1. (0/−1) isn't settled: at a charge of 0, no state was found that holds its hole, but with a calculated band mass of 7.5 free-electron masses that would be bound too tightly for a hydrogen-like model. It isn't known whether the defect can turn positive.", "At a charge of −1, its 2 nearest N (at first 2.18 Å away) move about 0.05 Å outwards, its nearest H (at first 2.52 Å away) moves about 0.2 Å inwards, and its 2 nearest O (at first 2.60 to 2.63 Å away) move about 0.15 Å outwards.", "Formation energy, not settled: 0.62 eV with the Fermi level in mid-gap (2.07 eV or less at the valence-band top and −1.09 eV at the conduction-band bottom), with a chemical potential, counted from the element at 0 K, of −0.28 eV for Ag, in equilibrium with elemental C, H₂ gas at 1000 K and 1 bar, elemental S, solid AgS₂ (structure by analogy), solid CO₂ from the Materials Project and solid C₃H₃O₃N₃ from the Materials Project. By these energies the crystal can't form from F₂, H₂, N₂ and O₂ at 1000 K and 1 bar (−1.09 eV for F, −0.71 eV for H, −1.03 eV for N and −1.10 eV for O), so, of the growths that its competing phases allow, the one that needs the least of those gases is taken, whether or not it is the best. Under the conditions that favour it least, it costs 0.16 eV more. Where the energy is below zero, the defect would form until it had moved the Fermi level. These energies put the crystal 294 meV per atom above its competing phases of other formulas, so it is taken as level with them, which narrows the chemical potentials' range or fixes them.", "At a charge of +3 and +1 at least one starting structure didn't settle, or rearranged the whole cell, and is left out.", "These further numbers aren't settled. With a calculated band mass of 7.5 free-electron masses, a hydrogen-like model would bind the hole at a charge of 0 by roughly 6.5 eV, though it doesn't hold for so tight an orbit.", "The remaining notes are on the crystal's structure and ground state.", "Its volume ends 6% smaller than in the measured structure from which it began. The calculation leaves out thermal and zero-point expansion."], "on_the_method": {"known_error": "This sort of defect wasn't checked systematically, but donors' levels deeper than 0.1 eV were 0.4 eV from measured ones on average, and anion vacancies' 0.6 eV; formation energies were 0.5 eV off for Schottky and Frenkel pairs, nearly all in halides, and a like calculation of neutral oxygen vacancies was 0.8 eV off."}}, "run_times": {"this_property": ["Our DFT code, r²SCAN single point, 2 runs (64 atoms): 12 s (18 k-points) and 35 s (80 k-points) on 16 vCPUs (AMD EPYC).", "Our DFT code, r²SCAN single point with band energies, 3 runs (64 atoms): from 25 s (36 k-points, bands at 4 k-points) to 35 s (18 k-points, bands at 65 k-points) on 16 vCPUs, summing to 86 s.", "Our DFT code, HSE06 single point with band energies (64 atoms, 12 k-points, bands at 2 k-points): 6.7 min on 32 vCPUs (Intel Xeon).", "Our DFT code, r²SCAN DFPT Γ-point phonons, permittivity and Born charges with their ground state (64 atoms, 36 k-points, further k-points of its own for the field's response): 3.7 min on 16 vCPUs (AMD EPYC).", "pydefect, finite-size charge corrections, 9 runs: 2 to 4 s each on 4 vCPUs, summing to 29 s.", "Its runs, timed or not, include those on the perfect crystal, and any on an element, but not those behind its hull of competing phases."]}}